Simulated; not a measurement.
{"formula": "TiRu7O16", "space_group": "Immm", "property": "effective masses", "method": {"name": "HSE06 without spin–orbit coupling or phonons, as the bare bands' conductivity masses, averaged over each edge's carriers at 300 K", "program": "dft"}, "notes": ["The calculated cell is nearly 4 copies of a smaller one. That folds the bands, so the next band can be the same one, brought from another wavevector.", "Holes at 300 K, from the DFT code's levels in HSE06, without spin–orbit coupling, which isn't set up here for magnets. The sums are on a k-mesh of 2,304 points, which is filled where there are carriers. HSE06's levels were found at 335 distinct points, and give a gap of 0.76 eV.", "The remaining notes are on the crystal's structure and ground state.", "Without a U, r²SCAN can turn an insulating oxide or halide with moments into a metal.", "r²SCAN can give a metal moments that are too large, or that the real one lacks, and can choose the wrong order."], "caution": "Some of these results are doubtful; see the notes after them.", "structure": {"cell": {"a": 6.401, "b": 6.406, "c": 12.325}, "sites": [["Ti", "2a", 0, 0, 0], ["Ru", "2c", 0.5, 0.5, 0], ["Ru", "4i", 0, 0, 0.2483], ["Ru", "4j", 0.5, 0, 0.126], ["Ru", "4j", 0.5, 0, 0.3744], ["O", "4e", 0.3061, 0, 0], ["O", "4f", 0.1958, 0.5, 0], ["O", "8l", 0, 0.1962, 0.374], ["O", "8l", 0, 0.1973, 0.1222], ["O", "8m", 0.3018, 0, 0.2499]], "relaxed_in": "r²SCAN", "starting_structure": "an ordered model of a disordered alloy, made by putting other elements into a structure from the Materials Project or the Crystallography Open Database and relaxing it with the learned potential PET-OMat"}, "values": {"electron_mass_mₑ": 0.66, "electron_mass_in_the_lightest_direction_mₑ": 0.38, "electron_mass_in_the_heaviest_direction_mₑ": 15, "electron_density_of_states_mass_mₑ": 1.3, "effective_density_of_conduction_states_at_300_K_per_cm3": 3.9e+19, "hole_mass_mₑ": 1.4, "hole_mass_in_the_lightest_direction_mₑ": 0.96, "hole_mass_in_the_heaviest_direction_mₑ": 2.8, "hole_density_of_states_mass_mₑ": 1.5, "effective_density_of_valence_states_at_300_K_per_cm3": 4.6e+19}, "ground_state": {"method": "r²SCAN", "program": "dft", "energy_above_hull_meV_per_atom": 22, "magnetic_order": "ferrimagnetic"}, "notes_on_the_results": {"notes": ["Electrons at 300 K, from the DFT code's levels in HSE06, without spin–orbit coupling, which isn't set up here for magnets. The sums are on a k-mesh of 4,000 points, which is filled where there are carriers. HSE06's levels were found at 280 distinct points, and give a gap of 0.76 eV.", "Over all their valleys, the conductivity mass is 0.38 mₑ along b, 0.53 along c and 15.1 along a, with a harmonic mean of 0.66. The density-of-states mass is 1.33 mₑ, and so the complexity factor is 2.9, which is that mass over the conductivity mass's harmonic mean in all three directions, both unrounded, to the power 3/2. Among the calculated states within 0.1 eV of the edge, the next band of its spin lies at least 0.54 eV higher at the same wavevector.", "The electrons' edge is of the minority spin. The density-of-states mass is that of one band with both spins which would hold as many carriers. In these bands the largest site moment is 1.10 μB, against r²SCAN's 0.91 μB. The masses are averaged over any magnetic domains, with the moments held in their order, which a real crystal may have lost at 300 K.", "Over all their valleys, the conductivity mass is 0.96 mₑ along a, 1.26 along c and 2.77 along b, with a harmonic mean of 1.37. The density-of-states mass is 1.49 mₑ, and so the complexity factor is 1.1, which is that mass over the conductivity mass's harmonic mean in all three directions, both unrounded, to the power 3/2. Among the calculated states within 0.1 eV of the edge and the valleys within 0.2 eV, the next band of its spin lies at least 0.25 eV lower at the same wavevector.", "HSE06 can misplace one valley against another by 0.1 eV. The assured values, the least that are left with any one moved that far, though none beyond 0.2 eV is moved towards the edge, are 1.00 mₑ for the density-of-states mass and 0.5 for the complexity factor. With such a move either way, of the farther valleys too, or with none, the conductivity mass is estimated at 0.64 to 1.45 mₑ in whichever direction is then lightest, and 1.66 to 55 in the heaviest.", "The holes' edge is of the majority spin. The density-of-states mass is that of one band with both spins which would hold as many carriers. In these bands the largest site moment is 1.10 μB, against r²SCAN's 0.91 μB. The masses are averaged over any magnetic domains, with the moments held in their order, which a real crystal may have lost at 300 K.", "HSE06 can hold up moments and open a false gap in a compound of a 4d or 5d metal that is really a metal, as many ruthenates and molybdates are.", "The remaining notes are on the crystal's structure and ground state.", "The ground state leaves out spin–orbit coupling, which is strong on Ru, and can change or remove the moments, and with them the order and any gap."], "on_the_method": {"known_error": "We have no test on magnets or on so narrow a gap, and in our tests on 15 crystals without moments and with gaps over 1 eV, HSE06's electron masses were typically 10% from the measured ones, while holes' are less sure."}}, "run_times": {"this_property": ["HSE06 single point with band energies, 90 runs (24 atoms, 75 k-points, spin-polarised): from 1.7 min (bands at 7 k-points) to 7.5 min (bands at 8 k-points) on 16 vCPUs, summing to 4.0 h.", "PBEsol+U single point, 6 runs (24 atoms, 16 k-points, spin-polarised): 6 to 24 s each on 4 vCPUs, summing to 80 s.", "PBEsol+U search for the lowest filling of the orbitals (24 atoms, 16 k-points, spin-polarised, light settings): 4.3 min on 4 vCPUs (Intel Xeon Platinum 8488C).", "HSE06 single point with band energies (24 atoms, 75 k-points, bands at 12 k-points, spin-polarised): 9.8 min on 16 vCPUs (AMD EPYC).", "Together these used 67 vCPU-hours."]}}